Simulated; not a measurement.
{"formula": "Ta3B2", "space_group": "P4/mbm", "property": "thermal expansion", "method": {"name": "the quasi-harmonic approximation to first order (Grüneisen's relation), by finite displacements in r²SCAN", "program": "The DFT code for the forces and stresses, with our own scripts for the phonons and their sums", "known_error": "In our test of r²SCAN on 24 metals, mostly elements, the mean coefficient near 300 K was typically 10% from the measured one, and nine in ten were within 27%, while along an axis r²SCAN and PBEsol differed by up to 7 × 10⁻⁶/K in seven metals, and by 17 in a layered one."}, "notes": ["The phonons are frozen waves at 2 special wavevectors, in supercells of up to 20 atoms, with the crystal pulled and pushed by up to 0.8%.", "The modes and the stiffness are kept as at 0 K, so above 300 K a real crystal's coefficient usually rises further than these do.", "The full quasi-harmonic approximation, which lets the crystal soften as it swells and here, as a simplification, takes each frequency as a straight line in the strain, is no surer than the first order.", "The middle third of the modes may mix unlike ones, so its mean frequency may be that of none of them.", "In our test, a finer set of wavevectors typically moved the Grüneisen parameter of a group of modes by under 0.1, but by up to 0.4, and its mean frequency by up to 6%.", "The listed modes are at the volume of 0 K, and their Grüneisen parameters are for pressure from all sides. A single mode's is less sure than a group's, above all at a low frequency.", "In a metal the axes are much less sure than their mean.", "Left out are defects, melting and other changes of phase, and any anharmonicity beyond the modes' shift with strain.", "A mean coefficient is over the directions, and at one temperature unless a range is named. The bulk moduli are Reuss's bound. Those at 0 and 300 K are the static lattice's at those temperatures' volumes, so they have only the softening that comes from swelling. The modes are grouped by frequency, and their Grüneisen parameters are weighted by heat capacity. Those, the thermal pressures and any compliances are at the volume of 0 K with zero-point motion, and the mean coefficient is the thermal pressure over three times the modulus there.", "The values leave out spin–orbit coupling."], "structure": {"cell": {"a": 6.183, "c": 3.286}, "sites": [["Ta", "2a", 0, 0, 0], ["Ta", "4h", 0.177, 0.677, 0.5], ["B", "4g", 0.3915, 0.8915, 0]], "relaxed_in": "r²SCAN", "starting_structure": "a calculated one from the Materials Project"}, "values": {"mean_linear_expansion_at_300_K_1e-6_per_K": 5.0, "expansion_by_axis_at_300_K_1e-6_per_K": {"a": 5.2, "b": 5.2, "c": 4.6}, "thermal_pressure_by_axis_at_300_K_MPa_per_K": {"a": 4.2, "b": 4.2, "c": 3.8}, "compliances_at_0_K_per_TPa": {"S11 + S12": 1.72, "S13": -0.52, "S33": 2.36}, "mean_linear_expansion_by_temperature_1e-6_per_K": {"100 K": 2.3, "200 K": 4.0, "300 K": 5.0, "400 K": 5.5, "500 K": 5.8, "700 K": 6.0, "1000 K": 6.2, "1300 K": 6.3}, "mean_linear_expansion_from_300_to_1000_K_1e-6_per_K": 5.9, "fully_quasi_harmonic_expansion_at_300_K_1e-6_per_K": 5.1, "mean_gruneisen_parameter_at_300_K": 1.51, "mean_frequency_by_third_of_the_modes_cm-1": {"lowest": 143, "middle": 255, "highest": 546}, "gruneisen_parameter_by_third_of_the_modes": {"lowest": 1.4, "middle": 1.5, "highest": 1.7}, "part_of_mean_expansion_by_third_of_the_modes_1e-6_per_K": {"lowest": 1.8, "middle": 1.8, "highest": 1.3}, "thermal_pressure_at_300_K_MPa_per_K": 4.0, "zero_point_swelling_percent_of_volume": 0.44, "volume_at_300_K_Å3_per_atom": 12.65, "density_at_300_K_g_per_cm3": 14.82, "static_bulk_modulus_GPa": 272, "bulk_modulus_at_0_K_GPa": 268, "bulk_modulus_at_300_K_GPa": 266, "heat_capacity_at_constant_pressure_at_300_K_J_per_K_mol_atoms": 20.4, "specific_heat_at_300_K_J_per_g_K": 0.18, "electrons_part_of_heat_capacity_J_per_K_mol_atoms": 0.2, "calculated_wavevectors": [{"at": "X", "percent_of_zone": 50.0, "modes_as_cm-1_and_gruneisen_parameter": [[88, 1.2], [88, 1.2], [96, 1.4], [96, 1.4], [137, 1.6], [137, 1.6], [150, 1.3], [150, 1.3], [165, 1.6], [165, 1.6], [178, 1.41], [178, 1.41], [183, 1.39], [183, 1.39], [206, 1.54], [206, 1.54], [217, 1.45], [217, 1.45], [484, 1.61], [484, 1.61], [494, 1.65], [494, 1.65], [508, 1.6], [508, 1.6], [517, 1.82], [517, 1.82], [571, 1.52], [571, 1.52], [594, 1.84], [594, 1.84]]}, {"at": "R", "percent_of_zone": 50.0, "modes_as_cm-1_and_gruneisen_parameter": [[141, 1.4], [141, 1.4], [155, 1.6], [155, 1.6], [162, 1.4], [162, 1.4], [166, 1.4], [166, 1.4], [170, 1.23], [170, 1.23], [182, 1.39], [182, 1.39], [200, 1.45], [200, 1.45], [207, 1.62], [207, 1.62], [212, 1.73], [212, 1.73], [481, 1.65], [481, 1.65], [521, 1.78], [521, 1.78], [547, 1.47], [547, 1.47], [560, 1.58], [560, 1.58], [573, 1.37], [573, 1.37], [579, 1.94], [579, 1.94]]}]}, "measured": ["Measured: density 14.92 g/cm³ (tetragonal, theoretical density).", "Measured: density 14.923 g/cm³ (X-ray density)."], "ground_state": {"method": "r²SCAN", "program": "dft", "energy_above_hull_meV_per_atom": 0, "magnetic_order": "none"}, "notes_on_the_results": {"notes": ["The wavevectors were chosen by the learned potentials PET-OMAD and PET-MAD, which give 5.9 and 5.2 × 10⁻⁶/K for the mean coefficient, on structures that the potentials relaxed and DFT didn't. In our tests such a set typically missed a denser one's mean coefficient by 1%, and one time in ten by 4%, and an axis by three times as much.", "No mode at these wavevectors has a negative Grüneisen parameter.", "In DFT the crystal has no imaginary mode at the wavevectors that were calculated for these numbers, near the volume that zero-point motion gives it. The electrons are smeared by 0.25 eV, which can hide an instability that comes from states near the Fermi level. The crystal is stable throughout the zone in the learned potentials PET-OMAD, PET-MAD and PET-OMat, on structures that the potentials relaxed and DFT didn't.", "A separate calculation of its harmonic spectrum, by frozen waves, found no imaginary mode at its own wavevectors."]}, "run_times": {"this_property": ["The learned potential PET-OMAD, relaxation, and quasi-harmonic phonons in supercells (10-atom unit cell): 2.2 min on 4 vCPUs (AMD EPYC).", "The learned potential PET-MAD, relaxation, and quasi-harmonic phonons in supercells (10-atom unit cell): 3.5 min on 4 vCPUs (AMD EPYC).", "The learned potential PET-OMat, relaxation, and quasi-harmonic phonons in supercells (10-atom unit cell): 2.2 min on 4 vCPUs (AMD EPYC).", "r²SCAN single point, 14 runs (10 atoms, 450 k-points): 12 to 16 s each on 4 vCPUs (AMD EPYC), summing to 3.3 min.", "r²SCAN single point, 36 runs (20 atoms): from 13 s (112 k-points) to 23 s (120 k-points) on 16 vCPUs (AMD EPYC), summing to 11 min.", "Together these used 3.7 vCPU-hours."]}}